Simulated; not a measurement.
{"formula": "Cu3Ag", "space_group": "Pm-3m", "property": "shifts of the vibrations at Γ with pressure", "method": {"name": "harmonic modes at Γ, from force constants by perturbation theory in r²SCAN, in cells with 2% less and more volume, with the shape and atoms relaxed", "program": "The DFT code, with our own scripts for the modes and their slopes", "known_error": "In our only test on a metal, Sb, the slope was nearly twice the measured one, while in 14 insulators without moments, half of 62 measured slopes, all under 10 cm⁻¹ per GPa, were met within 0.4."}, "notes": ["A Grüneisen parameter is −d ln ν/d ln V, and a slope is that times the frequency over the bulk modulus, both at zero pressure and 0 K.", "In our tests, two codes' Grüneisen parameters differed by up to 0.15 for lines above 170 cm⁻¹, and mostly by up to 0.4 for those from 90 to 150, and none under 90 was compared. For a line near 90 cm⁻¹ that pressure softens fast, they were −5.9 and −4.4.", "The k-points can move a metal's low modes far: in our tests a denser mesh raised one by half in one metal, and made a large imaginary one real in another."], "caution": "Some of these results are doubtful; see the notes after them.", "values": {"highest_mode_slope_cm-1_per_GPa": 3.8, "highest_mode_gruneisen_parameter": 2.44, "least_gruneisen_parameter_of_modes_from_50_cm-1": 2.06, "modes": [{"frequency_cm-1": 126, "symmetry": "T1u", "allowed_in": "infrared", "gruneisen_parameter": 2.5, "slope_cm-1_per_GPa": 2.2, "kinetic_energy_and_motion": "Cu 72%, Ag 28%"}, {"frequency_cm-1": 172, "symmetry": "T2u", "allowed_in": "neither Raman nor infrared", "gruneisen_parameter": 2.06, "slope_cm-1_per_GPa": 2.5, "kinetic_energy_and_motion": "Cu 100%"}, {"frequency_cm-1": 224, "symmetry": "T1u", "allowed_in": "infrared", "gruneisen_parameter": 2.44, "slope_cm-1_per_GPa": 3.8, "kinetic_energy_and_motion": "Cu 64%, Ag 36%"}], "bulk_modulus_GPa": 143}, "structure": {"cell": {"a": 3.727}, "sites": [["Cu", "3c", 0, 0.5, 0.5], ["Ag", "1a", 0, 0, 0]], "relaxed_in": "r²SCAN", "starting_structure": "an ordered model of a disordered alloy, made by putting other elements into a structure from the Materials Project or the Crystallography Open Database and relaxing it with the learned potential PET-OMat"}, "ground_state": {"method": "r²SCAN", "program": "dft", "energy_above_hull_meV_per_atom": 101, "magnetic_order": "none"}, "notes_on_the_results": {"notes": ["If it's really a metal, free electrons largely hide the infrared lines.", "A separate calculation of its harmonic spectrum, by frozen waves, found no imaginary mode at its own wavevectors.", "The remaining notes are on the crystal's structure and ground state.", "Another structure of this formula, one from OQMD in space group P4/nmm, lies 43 meV per atom below the crystal."]}, "run_times": {"this_property": ["r²SCAN relaxation in a fixed cell, 3 runs (4 atoms, 4,394 k-points, 1 step): 9 to 11 s each on 4 vCPUs (AMD EPYC), summing to 30 s.", "r²SCAN DFPT Γ-point phonons with their ground state, 3 runs (4 atoms, 4,000 k-points): 2.6 to 2.9 min each on 16 vCPUs (AMD EPYC), summing to 8.2 min.", "Together these used 2.2 vCPU-hours."]}}